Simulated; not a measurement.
{"formula": "Y2In3PaTe6", "space_group": "C2/m", "property": "relaxed structure and formation energy", "method": {"name": "r²SCAN+rVV10", "program": "dft", "known_error": "On compounds of Pa to Cm in our tests, with or without rVV10, it missed over 50 measured formation enthalpies by 0.07 to 0.08 eV per atom and 147 volumes by 2.2% on average. Its competing phases and elements may have used any of our builds. Put on one zero, their energies agreed within 0.13 meV per atom in nine of ten, but about one magnetic run in fifty ended in another state."}, "notes": ["A learned potential took the relaxation's first steps, and DFT finished it. No distortion of lower symmetry was looked for, except any that an order of spins or orbitals brings, so the crystal may be unstable against one.", "The values with spin–orbit coupling rest on a further run, with no atom moved and the spins started along c. All the others leave it out. With Pa to Cm we haven't tested the coupling's effect on the formation energy against measurement, and it can differ much between functionals and between programs.", "The hull is built from a list of measured and predicted phases of these elements, in the same method. Most of those were relaxed by a learned potential and then loosely by DFT, which in a few left the potential's cell as it was.", "In our tests the cohesive energies of 22 transition metals missed by 0.4 eV per atom on average, and a compound carries its elements' errors in proportion.", "In our tests the cohesive energies of Th to Cm missed by up to 1 eV per atom.", "The states at the Fermi level are averaged over about 0.1 eV.", "A label such as In1 counts that element's sites, in the structure's order.", "Our list of phases has no other structure of this formula, so none was compared.", "Few compounds of Pa have been made, so a missing competing phase is likelier than usual.", "A partly filled 5f shell has several states in r²SCAN, and a calculation can end in one that is up to 0.1 eV per atom above the lowest, with another gap and another ranking of the magnetic orders. In our tests, r²SCAN's volumes for metals with moments on uranium, plutonium or americium ran from 6% too small to 15% too large.", "Protactinium has no stable isotope, so this crystal is radioactive.", "DFT can miss strong correlation in the 5f bands of protactinium, so the real states at the Fermi level may be quite different.", "r²SCAN+rVV10 can give a metal moments that are too large, or that the real one lacks, and can choose the wrong order."], "caution": "Some of these results are doubtful; see the notes after them.", "values": {"formation_energy_eV_per_atom": -0.958, "energy_above_hull_meV_per_atom": 79, "cohesive_energy_eV_per_atom": 4.17, "band_gap_eV": 0.0, "states_at_fermi_level_per_eV_per_atom": 0.26, "unenhanced_sommerfeld_coefficient_mJ_per_K2_per_mol_of_atoms": 0.61, "density_g_per_cm3": 6.27, "volume_Å3_per_atom": 33.54, "magnetic_order": "antiferromagnetic", "kind_of_order_is_decided_in_this_method": false, "net_moment_μB_per_formula_unit": 0.0, "formation_energy_with_spin_orbit_eV_per_atom": -0.945, "band_gap_with_spin_orbit_eV": 0.0, "states_at_fermi_level_with_spin_orbit_per_eV_per_atom": 0.33, "dimensions_of_bonding": 3, "is_polar": false, "nearest_neighbours_Å": {"Y–Te": 3.09, "Pa–Te": 3.13, "In–Te": 3.35}, "neighbours": {"Y": "6 Te (2 at 3.09, 2 at 3.10 and 2 at 3.11 Å) [YTe₆ octahedron]", "In1": "6 Te (2 at 3.35 and 4 at 3.39 Å) [InTe₆ octahedron, angles 80 to 100°]", "In2": "6 Te (2 at 3.36, 2 at 3.37 and 2 at 3.38 Å) [InTe₆ octahedron, angles 80 to 99°]", "Pa": "6 Te (4 at 3.13 and 2 at 3.14 Å) [PaTe₆ octahedron]", "Te1": "2 Y at 3.09 Å, 1 Pa at 3.14 Å and 3 In (1 at 3.35 and 2 at 3.37 Å)", "Te2": "2 Y at 3.10 and 3.11 Å, 1 Pa at 3.13 Å and 3 In (1 at 3.36, 1 at 3.38 and 1 at 3.39 Å)"}, "lowest_mixture_of_other_formulas": [{"formula": "Y2Te3", "space_group": "Fddd", "share_of_atoms": 0.417, "formation_energy_eV_per_atom": -1.685, "structure_is_from": "the Materials Project"}, {"formula": "PaTe2", "space_group": "Immm", "share_of_atoms": 0.25, "formation_energy_eV_per_atom": -1.044, "structure_is_by_analogy": true}, {"formula": "In4Te3", "space_group": "Pnnm", "share_of_atoms": 0.194, "formation_energy_eV_per_atom": -0.377, "structure_is_from": "the Materials Project"}, {"formula": "In", "share_of_atoms": 0.139}], "energy_above_that_mixture_meV_per_atom": 79}, "structure": {"cell": {"a": 7.551, "b": 13.168, "c": 8.491, "beta": 107.55}, "sites": [["Y", "4g", 0, 0.165, 0], ["In", "2c", 0, 0, 0.5], ["In", "4h", 0, 0.3344, 0.5], ["Pa", "2b", 0, 0.5, 0], ["Te", "4i", 0.2382, 0, 0.2249], ["Te", "8j", 0.2425, 0.3312, 0.2236]], "relaxed_in": "r²SCAN+rVV10", "before_relaxation": {"source": "a calculated one from the Alexandria database", "space_group": "C2/m", "cell": {"a": 7.572, "b": 13.11, "c": 8.618, "beta": 107.02}, "sites": [["Y", "4g", 0, 0.1665, 0], ["In", "2c", 0, 0, 0.5], ["In", "4h", 0, 0.3326, 0.5], ["Pa", "2b", 0, 0.5, 0], ["Te", "4i", 0.2414, 0, 0.2219], ["Te", "8j", 0.2401, 0.3336, 0.2214]]}}, "notes_on_the_results": {"notes": ["Through its 6 Te, Y shares edges with 3 Y, 6 In and 3 Pa, and corners with 6 In. Through its 6 Te, each In shares edges with 4 Y, 6 In and 2 Pa, and corners with 4 Y and 2 Pa. Through its 6 Te, Pa shares edges with 6 Y and 6 In, and corners with 6 In.", "The formation energy is relative to hcp Y (ferromagnetic in r²SCAN+rVV10, unlike the real metal; the moments lower that metal by about 40 meV per Y atom), fcc In, tetragonal Pa and trigonal Te.", "The moments on protactinium are the spins alone, without the orbital moment, which opposes the spin and is usually as large or larger. The real moments on protactinium, and their order, may be quite different, and in many such metals they vanish.", "The magnetic order is undecided, since the lowest states are too close to rank with confidence."]}, "run_times": {"relaxation_and_ground_state": ["The learned potential PET-MAD, first guess at the structure, which DFT may not use (12 atoms): 12 s on 4 vCPUs (AMD EPYC).", "r²SCAN+rVV10 single point (12 atoms, 3×3×3 k-mesh, spin-polarised): 52 s on 4 vCPUs (Intel Xeon).", "r²SCAN+rVV10 single point, 12 runs (light settings): from 12 s (12 atoms, 108 k-points) to 3.7 min (48 atoms, 40 k-points, spin-polarised) on 16 vCPUs, summing to 14 min.", "r²SCAN+rVV10 relaxation, 6 runs (spin-polarised): from 36 s (12 atoms, 240 k-points, 2 steps) to 2.7 min (24 atoms, 144 k-points, 2 steps) on 16 vCPUs (Intel Xeon), summing to 9.4 min.", "r²SCAN+rVV10 single point with band energies (24 atoms, 144 k-points, bands at 119 k-points, spin-polarised): 5.1 min on 16 vCPUs (Intel Xeon).", "r²SCAN+rVV10 single point with density of states (24 atoms, 30 k-points, 240-point k-mesh for the density of states, spin-polarised): 92 s on 16 vCPUs (Intel Xeon).", "r²SCAN+rVV10+SOC single point with density of states (24 atoms, 30 k-points, 240-point k-mesh for the density of states): 6.9 min on 16 vCPUs (Intel Xeon).", "Together these used 9.8 vCPU-hours."]}}